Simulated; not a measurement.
{"material": "amorphous Hf₄₅Si₃₄Al₁₁Y₁₀ oxide", "nominal_atomic_percent": {"Al": 3.8, "Hf": 15.54, "O": 65.46, "Si": 11.74, "Y": 3.45}, "how_its_cells_were_made": "The learned potential PET-MAD-S 1.6 cooled 6 melts of about 101 atoms (starting temperature 4000 to 4500 K) at 89 to 99 K/ps, with its pressure corrected to DFT's, to 45% of their starting temperature, and then to 300 K in a few ps. VASP, in r²SCAN+rVV10 without spin, then relaxed each glass's atoms and volume at 0 K. Springs kept the hot anions from pairing. So fast a quench leaves more disorder than a real glass has, and the composition may really crystallise or unmix.", "cells": 6, "density": {"method": "The volume that VASP's r²SCAN+rVV10 gave after the learned potential's quench.", "known_error": "It was 4% from the measured density (root mean square) in 45 oxide glasses and dense films.", "g_per_cm3": 6.01}, "thermal_conductivity": {"method": "Calculated by the harmonic theory of Allen and Feldman, in r²SCAN+rVV10 without spin, by our plane-wave PAW DFT code. That relaxed each cell's atoms again at its volume, to 0.003 eV/Å, and found its force constants by perturbation theory, at 500 eV and Γ. They were interpolated to 4×4×4 wavevectors, with the long-ranged forces of the Born charges. A mode's diffusivity sums its couplings to the others by the heat flux, and we gave that sum's delta function a Gaussian's standard deviation of 1.2 to 1.3 meV, which is four spacings of the lower half of the modes. The modes have Bose–Einstein statistics, and the structure is frozen at every temperature. Anharmonicity, the long free paths of sound waves, any electrons' heat and a film's interfaces are left out.", "known_error": "It usually reads low, and it failed its check on films. For about 55 bulk oxide glasses at room temperature, it gave a median 0.8 of the measured value, and 0.65 to 1.1 for eight in ten. About a quarter of those were measured as diffusivities, which we multiplied by our own heat capacities. For 19 oxide and nitride films the median was 0.8 too, but that range was 0.5 to 1.6, and it predicted the changes between one laboratory's films no better than assuming none. In–Zn and In–Ga–Zn oxides read 0.45 to 0.75, and no oxide of Hf or Zr could be checked. Other temperatures are nearly unchecked, and the cold values can be much lower still, as Si₃N₄'s was at 100 K.", "numerical_tests": "In tests on three to fourteen oxide cells each, other k-points, a higher cutoff or HSE06 moved the value at 300 K by under 2%. Twice the atoms moved Al₂O₃'s by 2%, and SiO₂'s by −1 ± 8%. VASP's force constants, with our own sum, agreed within 3% in two cells.", "cautions": ["Some of these results are doubtful; see the notes after them."], "at_300_k_w_per_m_k": 0.694, "its_standard_error_over_the_cells": 0.01, "by_cell_at_300_k_w_per_m_k": {"1": 0.743, "2": 0.643, "3": 0.693, "4": 0.714, "5": 0.672, "6": 0.696}, "thermal_diffusivity_at_300_k_mm2_per_s": 0.306, "by_temperature_w_per_m_k": {"100 K": 0.351, "150 K": 0.479, "200 K": 0.573, "250 K": 0.642, "300 K": 0.694, "400 K": 0.762, "500 K": 0.802, "600 K": 0.827}, "notes_on_the_results": {"cautions": ["In cell 6, some interpolated modes away from Γ are imaginary, and are left out."]}}, "minimum_thermal_conductivity": {"method": "Cahill and Pohl's formula, for comparison, with the speeds of sound from Voigt's averages of VASP's r²SCAN+rVV10 elastic constants. For those a learned potential proposed how the ions follow a strain.", "known_error": "For about 75 oxides and nitrides, the value at 300 K was a median 1.0 times the measured one, and 0.7 to 1.6 for eight in ten. Such cells' Young's moduli average about a fifth under the measured ones, so the speeds are probably a tenth low.", "longitudinal_and_transverse_speeds_km_per_s": [4.99, 2.64], "at_300_k_w_per_m_k": 0.95, "at_high_temperature_w_per_m_k": 1.1}, "thermodynamics": {"method": "Our harmonic sums over the same r²SCAN+rVV10 modes of our DFT code, at constant volume.", "known_error": "They weren't checked against measurements. They leave out anharmonicity, expansion, the glass transition and the configurational entropy.", "heat_capacity_j_per_g_k": {"100 K": 0.15, "150 K": 0.227, "200 K": 0.29, "250 K": 0.339, "300 K": 0.378, "400 K": 0.431, "500 K": 0.464, "600 K": 0.486}, "vibrational_entropy_at_300_k_j_per_k_and_mole_of_atoms": 17.6, "zero_point_energy_mev_per_atom": 81.9}, "vibrations": {"method": "Our sums over the same harmonic r²SCAN+rVV10 modes and Allen–Feldman diffusivities of our DFT code, with the cells pooled. A participation ratio is 1 where all atoms share a mode's energy equally.", "known_error": "They weren't checked against measurements. In four cells of various glasses, VASP's wavenumbers agreed within about 5 cm⁻¹ (root mean square). So small a cell describes the lowest band poorly, and overstates a localised mode's participation ratio.", "columns": ["per cent of the modes", "their mean diffusivity in mm²/s", "per cent of the conductivity at 300 K", "their mean participation ratio at Γ", "per cent of the infrared intensity at Γ, by the Born charges of every cell"], "by_wavenumber_per_cm": {"0 to 100": [7.9, 0.583, 21.7, 0.2, 0.7], "100 to 200": [16.5, 0.353, 26.3, 0.3, 3.8], "200 to 300": [14.5, 0.274, 16.7, 0.38, 9.0], "300 to 400": [12.7, 0.261, 12.5, 0.37, 11.4], "400 to 500": [12.1, 0.236, 9.4, 0.33, 13.5], "500 to 600": [10.5, 0.24, 6.9, 0.29, 13.0], "600 to 700": [6.3, 0.21, 3.0, 0.23, 7.8], "700 to 800": [4.8, 0.141, 1.2, 0.14, 6.7], "800 to 900": [4.6, 0.127, 0.8, 0.11, 10.8], "900 to 1000": [5.4, 0.164, 0.9, 0.12, 11.3], "1000 to 1100": [3.7, 0.173, 0.5, 0.09, 8.8], "1100 to 1200": [0.8, 0.163, 0.1, 0.04, 2.5], "1200 to 1300": [0.2, 0.038, 0.0, 0.02, 0.6]}}, "dielectric_response": {"method": "Perturbation theory in r²SCAN+rVV10 by our DFT code, on a shifted 2×2×2 mesh, with the ions' part from the harmonic modes at Γ. One soft mode can dominate that part in a cell, so these are medians over every cell.", "known_error": "These weren't themselves checked against measurements. In 356 oxide cells both constants were a median 2% above those of a method in VASP, whose static constant erred by about 25% against measured oxides. That one was 1.6 to 1.8 times too high for five of nine films with much La or Zr, and only 0.4 to 0.6 of the four highest measured constants, those of Nb₂O₅, SrTa₂O₆, LaLuO₃ and a bismuth borate.", "electronic_dielectric_constant": 3.4, "static_dielectric_constant": 12.3, "mean_born_charges_e": {"Al": 2.92, "Hf": 4.68, "O": -2.1, "Si": 3.44, "Y": 3.82}}, "run_times": ["r²SCAN+rVV10 relaxation, perturbation theory with a field and Allen–Feldman sums in our DFT code, 6 runs (98 to 104 atoms): 605 to 740 s each on 16 vCPUs (AMD EPYC)."]}